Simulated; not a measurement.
{"formula": "LiBaBi", "space_group": "P6_3/mmc", "property": "spin–orbit splittings at the band edges", "method": {"name": "r²SCAN with spin–orbit coupling", "program": "dft", "known_error": "In our tests on 11 semiconductors with no atom heavier than tellurium, r²SCAN's split-off energies were typically 5% under the measured ones (in Carrier and Wei, arXiv:cond-mat/0403409), while its gaps are usually too narrow, and its spin splittings have had only one test against measurement (Sakano et al., arXiv:1205.3005)."}, "notes": ["The bands, and so the gap, were made self-consistent with spin–orbit coupling, with no atom moved.", "The crystal has an inversion, which with time reversal keeps every level twofold, so no band's spins are split.", "The remaining notes are on the crystal's structure and ground state.", "The ground state's two gaps alone don't show whether spin–orbit coupling has inverted the bands.", "Without spin–orbit coupling, the gap in r²SCAN+rVV10 of a compound of Pb, Bi or Po can be far wider than the real one, as it is in PbTe and Bi₂Te₃.", "With spin–orbit coupling a gap in r²SCAN+rVV10 is usually too narrow, unless the bands are inverted, so it needn't be nearer the real one than the gap without."], "caution": "Some of these results are doubtful; see the notes after them.", "structure": {"cell": {"a": 4.991, "c": 9.181}, "sites": [["Li", "2c", "1/3", "2/3", 0.25], ["Ba", "2a", 0, 0, 0], ["Bi", "2d", "1/3", "2/3", 0.75]], "relaxed_in": "r²SCAN+rVV10", "starting_structure": "a calculated one from the Open Quantum Materials Database"}, "values": {"r²SCAN_gap_without_the_coupling_eV": 0.94, "r²SCAN_gap_with_the_coupling_eV": 0.41, "valence_top_at": "Γ", "conduction_bottom_at": "M", "valence_spin_splitting_meV": 0, "valence_spin_splitting_coefficient_α_eV_Å": 0, "conduction_spin_splitting_meV": 0, "conduction_spin_splitting_coefficient_α_eV_Å": 0}, "ground_state": {"method": "r²SCAN+rVV10", "program": "dft", "energy_above_hull_meV_per_atom": 0, "magnetic_order": "none"}, "notes_on_the_results": {"notes": ["In so narrow a gap the coupling may have inverted the bands, which this calculation doesn't check.", "Without the coupling, the valence edge at Γ has three levels within 42 meV. With it, the second pair of levels there lies 24 meV lower than the first, and the third 1.10 eV lower. The closest fit to one threefold level has a split-off energy of 1.08 eV. That doesn't count as a value, since without the coupling another level lies 933 meV lower, and the coupling here may be strong enough to mingle the two.", "Without the coupling, the conduction edge isn't a threefold level that lies clear of the other bands, so it gets no split-off energy."]}, "run_times": {"this_property": ["r²SCAN single point, 2 runs (6 atoms): 7 s (75 k-points) and 12 s (256 k-points) on 4 vCPUs (Intel Xeon).", "r²SCAN single point with band energies, 2 runs (6 atoms, 196 k-points): 12 s (bands at 18 k-points) and 16 s (bands at 84 k-points) on 4 vCPUs (Intel Xeon).", "r²SCAN+SOC single point with band energies (6 atoms, 108 k-points, with a search for the band edges over many further k-points): 6 s on 16 vCPUs (Intel Xeon).", "Together these used 4.7 vCPU-minutes."]}}